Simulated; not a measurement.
{"material": "Cmce Ga(100) on Pnma GeSe(100)", "family": "metals on semiconductors and insulators", "design": {"substrate": "GeSe", "film": "Ga", "fit": 1}, "method": "One abrupt interface between two stoichiometric slabs in vacuum, at 0 K, with the film strained to the substrate. Indices are on the axes of each space group's standard setting. Each crystal was relaxed beforehand in r²SCAN+rVV10 in VASP. The learned potential PET-MAD ranked its faces and endings, and with D3 chose the arrangement, and but for magnetic metals and some other magnets set the film's thinning and inner displacements and each slab's far face, which DFT holds as they are. r²SCAN+rVV10 in our DFT code (PAW, 480 eV, dipole correction) relaxed up to 6 Å on each side of the interface, and the same atoms of each slab alone, for up to three pairs of endings. The values are those of the pair with the highest work of separation less the cost of its two cuts, which is the potential's less what the bare slabs gain in DFT. Band edges are those of the unstrained bulk crystals in HSE06, plus any spin–orbit shift from r²SCAN in VASP, lined up by the atoms' potentials in each slab's middle, and followed to the interface along any field there.", "check_against_measurements": {"summary": "The barriers were compared with published measurements on 249 pairs, whatever face was measured and with a pair's two barriers related by its measured gap, and were 0.45 eV off for electrons and 0.53 for holes (root mean square), with the largest misses on wide gaps. Their differences between two substrates under one metal beat predicting none, though for electrons only narrowly without the gaps of over 5 eV, but those between two metals on one substrate didn't: they were 0.44 eV off against 0.38, though 70% of those measured at 0.2 eV or more had the right sign. The works were compared with those of 62 pairs, mostly from liquid drops on ceramics or glass and then raised by 28% (the median by which the solid metals' calculated surface energies exceed their liquids' measured surface tensions), and were 0.76 J/m² too high on average, most of all on nitrides, SiC and diamond, and their differences were worse than predicting none (1.04 against 0.54 J/m²). The dipole is unchecked. Where two metals' barriers were calculated to differ by 0.65 eV or more, the measured difference was typically a third of that, so a ranking of metals is the calculation's, and may not hold in real contacts. The 25 electron barriers that were calculated at 0.6 eV or less, with 1.5 eV or more for holes, were 0.5 eV too low on average. About a fifth of the library was added after this comparison: most of its magnets, ordered alloys and semimetals, every crystal of over 24 atoms, and those with Pr, Nd or a noble gas. Eleven electron barriers with those metals, seven of them Cr's, were then 0.77 eV off, or 0.43 without Cr on BN, which was 2.2 eV too low. Three more were stopped unfinished.", "properties": {"electron barrier": {"bar": "missed, with an error in a change of substrate of 0.63 eV, against a bar of 0.40 and 1.31 for predicting no change", "least_change_taken_as_resolved": "0.65 eV"}, "hole barrier": {"bar": "missed, with an error in a change of substrate of 0.80 eV, against a bar of 0.40 and 1.71 for predicting no change", "least_change_taken_as_resolved": "0.8 eV"}}, "failed": {"a barrier's change between two metals on one substrate": "an error of 0.44 eV, against a bar of 0.40 and 0.38 for predicting no change", "work of separation": "an error in a change of 1.04 J/m², against a bar of 0.45 and 0.54 for predicting no change"}}, "known_limit": "Against measurements of liquid metals on crystals with a gap, this method's works of separation did worse than predicting no change. They are those of ideal, clean faces, and can be many times the measured ones, above all on diamond, SiC and nitrides.", "warnings": ["Nothing tests how far the two crystals would react in time, or whether this interface could be grown. Other faces, endings or oxygen contents can give very different values."], "caution": "Some of these results are doubtful; see the notes after them.", "substrate": {"formula": "GeSe", "space_group": "Pnma", "lattice_lengths_A": [10.904, 3.785, 4.571], "face": "(100)", "cells_in_the_ending": 1, "outer_planes_before_relaxing": "GeSe, GeSe at 2.6 Å", "on_the_relaxed_bare_face": "each element's outermost atom lies at a depth of 0.0 Å for Ge and 0.2 Å for Se", "hse06_gap_eV": 1.33, "r2scan_rvv10_gap_without_spin_orbit_coupling_eV": 1.04, "spin_orbit_coupling_included": true, "bare_ionisation_energy_eV": 4.95, "bare_electron_affinity_eV": 3.62}, "film": {"formula": "Ga", "space_group": "Cmce", "lattice_lengths_A": [4.465, 7.564, 4.483], "face": "(100)", "cells_in_the_ending": 1, "outer_planes_before_relaxing": "Ga₄, Ga₄ at 2.2 Å", "note": "The lattice lengths are the unstrained crystal's, and the bare levels the strained film's.", "bare_work_function_eV": 4.49}, "fit": "1 cell of Ga(100) on 2 of GeSe(100), with [001] along [001], in 34.6 Å² and 64 atoms; the film is strained by +2.0% and +0.1% in the plane and −1.8% along its normal", "values": {"electron_barrier_eV": 0.76, "hole_barrier_eV": 0.57, "work_of_separation_J_per_m2": 0.55, "shortest_distance_across_A": 2.77, "interface_dipole_eV": 0.11}, "standard_errors": {}, "definitions": {"electron_barrier_eV": "The substrate's conduction edge less the Fermi level.", "hole_barrier_eV": "The Fermi level less the substrate's valence edge.", "work_of_separation_J_per_m2": "The energy to part the interface into two relaxed slabs, with the film still strained.", "shortest_distance_across_A": "The shortest distance between an atom of the substrate and one of the film.", "interface_dipole_eV": "How far joining raises the film's levels against the substrate's, from where a common vacuum level puts them."}, "search": ["the learned potential PET-MAD, with D3's dispersion, relaxed 32 placings, and has a work of separation of 0.60 J/m² for this one", "GeSe ends, before relaxing and in one cell of its face, in GeSe, GeSe at 2.6 Å", "Ga ends, before relaxing and in one cell of its face, in Ga₄, Ga₄ at 2.2 Å"], "other_endings": [], "bonding": "shortest distance across 2.77 Å (Ga–Ge, the film's atom first); contacts within 1.17 times their covalent radii and 0.7 Å of both atoms' shortest: Ga–Ge 2.9 per nm² at 2.77 Å", "structure": {"cell_A": [[0.0, 4.571, 0.0], [-7.571, 0.0, 0.0], [0.0, 0.0, 51.84]], "symbols": "Ge Se Se Ge Ge Se Se Ge Ge Se Se Ge Ge Se Se Ge Ge Se Se Ge Ge Se Se Ge Ge Se Se Ge Ge Se Se Ge Ge Se Se Ge Ge Se Se Ge Ga Ga Ga Ga Ga Ga Ga Ga Ga Ga Ga Ga Ga Ga Ga Ga Ga Ga Ga Ga Ga Ga Ga Ga", "substrate_atoms": 40, "positions_from_the_learned_potential_A": [[-0.95, 2.82, 6.65], [-2.84, 4.54, 6.86], [-0.95, 2.26, 9.12], [-2.84, 0.55, 9.33], [-0.95, 4.04, 12.16], [-2.84, 2.34, 12.43], [-0.95, 0.05, 14.66], [-2.84, 1.75, 14.93], [-0.95, 2.82, 17.61], [-2.84, 4.52, 17.88], [-0.95, 2.23, 20.11], [-2.84, 0.53, 20.38], [-0.95, 4.04, 23.07], [-2.84, 2.34, 23.33], [-0.95, 0.05, 25.56], [-2.84, 1.75, 25.83], [-0.87, 2.83, 28.58], [-2.77, 4.52, 28.85], [-0.89, 2.3, 31.13], [-2.79, 0.6, 31.39], [-4.74, 2.82, 6.65], [-6.63, 4.54, 6.86], [-4.73, 2.26, 9.12], [-6.63, 0.55, 9.33], [-4.73, 4.04, 12.16], [-6.62, 2.34, 12.43], [-4.73, 0.05, 14.66], [-6.62, 1.75, 14.93], [-4.73, 2.82, 17.61], [-6.62, 4.52, 17.88], [-4.73, 2.23, 20.11], [-6.62, 0.53, 20.38], [-4.73, 4.04, 23.07], [-6.62, 2.34, 23.33], [-4.73, 0.05, 25.56], [-6.62, 1.75, 25.83], [-4.65, 2.83, 28.6], [-6.55, 4.52, 28.86], [-4.65, 2.31, 31.14], [-6.55, 0.65, 31.38], [-7.27, 4.17, 45.19], [-2.23, 0.08, 45.19], [-6.0, 1.88, 45.19], [-3.48, 2.36, 45.19], [-3.58, 3.94, 42.95], [-5.9, 0.29, 42.95], [-2.12, 1.66, 42.96], [-7.37, 2.57, 42.96], [-7.35, 4.03, 40.77], [-2.14, 0.2, 40.76], [-5.93, 1.76, 40.76], [-3.56, 2.47, 40.76], [-3.56, 4.08, 38.59], [-5.95, 0.17, 38.57], [-2.16, 1.78, 38.58], [-7.35, 2.46, 38.59], [-7.39, 3.96, 36.37], [-2.17, 0.27, 36.34], [-5.94, 1.66, 36.38], [-3.62, 2.57, 36.44], [-3.51, 4.22, 34.0], [-6.04, 0.04, 34.01], [-2.22, 1.99, 34.26], [-7.3, 2.36, 34.2]], "relaxed_positions_A": [[-0.95, 2.82, 6.65], [-2.84, 4.54, 6.86], [-0.95, 2.26, 9.12], [-2.84, 0.55, 9.33], [-0.95, 4.04, 12.16], [-2.84, 2.34, 12.43], [-0.95, 0.05, 14.66], [-2.84, 1.75, 14.93], [-0.95, 2.82, 17.61], [-2.84, 4.52, 17.88], [-0.95, 2.23, 20.11], [-2.84, 0.53, 20.38], [-0.95, 4.04, 23.07], [-2.84, 2.34, 23.33], [-0.95, 0.05, 25.56], [-2.84, 1.75, 25.83], [-0.89, 2.82, 28.57], [-2.78, 4.51, 28.84], [-0.89, 2.28, 31.11], [-2.8, 0.59, 31.38], [-4.74, 2.82, 6.65], [-6.63, 4.54, 6.86], [-4.73, 2.26, 9.12], [-6.63, 0.55, 9.33], [-4.73, 4.04, 12.16], [-6.62, 2.34, 12.43], [-4.73, 0.05, 14.66], [-6.62, 1.75, 14.93], [-4.73, 2.82, 17.61], [-6.62, 4.52, 17.88], [-4.73, 2.23, 20.11], [-6.62, 0.53, 20.38], [-4.73, 4.04, 23.07], [-6.62, 2.34, 23.33], [-4.73, 0.05, 25.56], [-6.62, 1.75, 25.83], [-4.67, 2.81, 28.57], [-6.57, 4.51, 28.84], [-4.67, 2.29, 31.1], [-6.55, 0.61, 31.36], [-7.29, 4.19, 45.17], [-2.25, 0.09, 45.18], [-6.03, 1.9, 45.17], [-3.5, 2.38, 45.18], [-3.61, 3.96, 42.94], [-5.93, 0.31, 42.93], [-2.14, 1.68, 42.94], [-7.39, 2.59, 42.95], [-7.37, 4.05, 40.75], [-2.16, 0.22, 40.75], [-5.96, 1.78, 40.74], [-3.58, 2.48, 40.75], [-3.58, 4.06, 38.59], [-5.96, 0.21, 38.57], [-2.16, 1.77, 38.6], [-7.36, 2.5, 38.6], [-7.41, 3.94, 36.36], [-2.17, 0.33, 36.35], [-5.96, 1.67, 36.41], [-3.63, 2.58, 36.47], [-3.56, 4.22, 34.05], [-6.06, 0.13, 34.04], [-2.24, 2.01, 34.25], [-7.3, 2.39, 34.18]], "largest_force_eV_per_A": 0.032}, "notes_on_the_results": {"warnings": ["The calculated cell of GeSe differs in shape from its measured one by over 5%, so the fit and the strains may not be the real crystal's."]}, "run_times": ["structure search with the learned potential PET-MAD and D3 (64 atoms): 116 s on 16 vCPUs (AMD EPYC).", "r²SCAN+rVV10 potentials and edges of a bulk crystal in our DFT code (8 atoms): 7 s on 16 vCPUs (AMD EPYC).", "HSE06 band edges of a bulk crystal in our DFT code (8 atoms): 10 s on 16 vCPUs (AMD EPYC).", "r²SCAN+rVV10 relaxation of a slab in our DFT code, 3 runs (24 to 64 atoms): 24 to 148 s each on 16 vCPUs (AMD EPYC).", "r²SCAN+rVV10 single point of a slab in our DFT code, 3 runs (24 to 64 atoms): 24 to 121 s each on 16 vCPUs (AMD EPYC)."]}